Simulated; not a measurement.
{"formula": "Rb2Ba6Sb5HO", "space_group": "I4/mcm", "property": "lattice thermal conductivity", "of": {"temperature_K": 600}, "method": {"name": "the phonons' Boltzmann equation with three-phonon, four-phonon and isotope scattering, and wave-like tunnelling between branches, on forces from r²SCAN+rVV10", "program": "The DFT code, phono3py 4.13 and FourPhonon 1.3, with our own scripts for the force constants", "known_error": "In our tests near 300 K, some in PBEsol, crystals that were too anharmonic for this method or had imaginary modes came out at 0.3 to 4 times the measured value."}, "notes": ["The crystal is taken as perfectly ordered, and any mixing of its elements on one kind of site, as in a solid solution, would usually lower the conductivity, and greatly if their masses differ widely.", "An element's sites are numbered in the order in which the structure lists them.", "Wavevectors q are in the reciprocal axes of the conventional cell.", "The values leave out spin–orbit coupling.", "The remaining notes are on the crystal's structure and ground state.", "Without spin–orbit coupling, a narrow gap in r²SCAN+rVV10 of a compound of Sb, Te, Hg or Tl can be too wide as well as too narrow."], "caution": "Some of these results are doubtful; see the notes after them.", "values": {"conductivity_W_per_m_K": null}, "structure": {"cell": {"a": 8.822, "c": 28.066}, "sites": [["Rb", "8h", 0.1677, 0.6677, 0], ["Ba", "8f", 0, 0, 0.0932], ["Ba", "16l", 0.1586, 0.6586, 0.194], ["Sb", "4a", 0, 0, 0.25], ["Sb", "16l", 0.116, 0.616, 0.3974], ["O", "4b", 0, 0.5, 0.25], ["H", "4c", 0, 0, 0]], "relaxed_in": "r²SCAN+rVV10", "starting_structure": "a calculated one from the Materials Project"}, "ground_state": {"method": "r²SCAN+rVV10", "program": "dft", "energy_above_hull_meV_per_atom": 16, "magnetic_order": "none"}, "notes_on_the_results": {"notes": ["The conductivity isn't settled, since in displacements as large as thermal motion's at 600 K the cubic forces are 31.4% of the harmonic ones, and we trust force constants of the lattice at rest only up to 30%. Its phonons' widths are on average 7.5% of their frequencies. The fitted force constants give no imaginary phonon.", "The solution itself came to 0.48 W/(m K), as a mean over directions. That and the figures below may be far off, and count as no values. In our tests, crystals that were too anharmonic mostly came out at 0.4 to 0.9 times their measured conductivities, but CuI at 4 times. The force constants were fitted to the forces in 48 randomly displaced supercells, with Born charges found by perturbation theory with r²SCAN.", "By direction, the solution came to 0.53 W/(m K) in the plane of a and b, and 0.40 along c.", "The heat capacity is 1.12 MJ/(m³ K). In displacements as large as classical thermal motion's, the cubic forces are 31% of the harmonic ones. The strongest bonds set that figure, which says little of a loosely held atom. Over all the modes, most of which carry little heat, the phonons' widths are on average 7.5% of their frequencies, and would be 3.4% without four-phonon scattering. Four-phonon collisions make 17% of the scattering of those that carry the heat.", "Half of the heat is carried by phonons below 28 cm⁻¹, and nine tenths below 77, in a spectrum that reaches 988 and whose widest gap runs from 443 to 941. Half is carried by free paths of over 11 nm, in modes that hold 0.81% of the heat capacity. Half is carried by phonons that are faster than 1.7 km/s, and half by those that live longer than 5.3 ps. These medians follow whichever modes still carry the heat, so more scattering can raise them.", "By frequency, in steps of 20 cm⁻¹ from zero, the shares of the heat are 27, 44, 14, 6, 3 and 1%, with 4% above 120. By branch, counted from the lowest at each wavevector, the first 6 carry 19, 20, 19, 4, 6 and 5%, and the other 84 together 29%.", "These are the 8 modes with the largest shares of the heat on this mesh of 150 wavevectors, each with its number of equivalent wavevectors, its frequency, speed and lifetime, and their joint share: branch 3 at q = (1/5, 0, 0), ×4, 25 cm⁻¹, 3.2 km/s, 8.2 ps, 5.4%; branch 1 at q = (1/5, 0, 1/3), ×8, 15 cm⁻¹, 1.7 km/s, 14 ps, 4.4%; branch 3 at q = (0, 0, 1/3), ×2, 11 cm⁻¹, 2.8 km/s, 41 ps, 4.2%; branch 2 at q = (1/5, 0, 1/3), ×8, 15 cm⁻¹, 1.7 km/s, 13 ps, 4.2%; branch 3 at q = (1/5, 0, 1/3), ×8, 27 cm⁻¹, 2.5 km/s, 5.7 ps, 4.0%; branch 1 at q = (1/5, 0, 0), ×4, 13 cm⁻¹, 1.7 km/s, 16 ps, 3.0%; branch 2 at q = (1/5, 0, 0), ×4, 15 cm⁻¹, 1.9 km/s, 12 ps, 2.9%; branch 5 at q = (1/5, 1/5, 1/3), ×8, 36 cm⁻¹, 2.5 km/s, 4.3 ps, 2.5%. The modes nearest Γ also stand for the longer waves that the mesh misses, so their shares, and those of the lowest frequencies, depend on the mesh. The four-phonon rates are sampled at random, so the lifetime and share of a mode that is scattered mostly that way can be far off.", "It would be 29% higher without four-phonon scattering, the same with one isotope of each element, and the same by relaxation times. Tunnelling between modes gives 29% of it, or 0.14 W/(m K), which is left out of the shares of the heat above. Our own correction for the longest sound waves, which phono3py's mesh samples poorly, gives 10% of the conductivity. In grains of 100 nm, whose walls scatter every phonon, it is 0.44 W/(m K), or 92% as much. That includes 0.14 W/(m K) of tunnelling, which was calculated again with the walls' scattering added to the modes' widths. Of the heat in those grains, tunnelling aside, half is carried below 30 cm⁻¹ and nine tenths below 81, and the lowest three branches carry 53%. With tunnelling, the conductivity within such a grain is 0.48 W/(m K) along a, 0.48 along b and 0.35 along c. Tunnelling isn't calculated again for the mean values without four-phonon scattering and with one isotope of each element, but is held at 0.14 W/(m K).", "By the fitted force constants, the lowest optical mode at Γ is 34 cm⁻¹, with 49% of its kinetic energy on Ba (34% on Ba1 and 15% on Ba2), 33% on Sb (32% on Sb1) and 18% on Rb; and the lowest mode of the waves that double the cell, at the zone-boundary point q = (0, 0, 1), is 19 cm⁻¹, moving the atoms mostly perpendicular to c, with 61% of its kinetic energy on Ba (48% on Ba2 and 13% on Ba1) and 37% on Sb (26% on Sb2 and 11% on Sb1). Under 40 cm⁻¹ the fit can be off by tens of cm⁻¹, and can hide a weak instability. A mode can be low because its atoms are heavy, so these shares needn't show which atom is held most loosely.", "At 600 K its phonons are strongly damped. Heat then also shifts their frequencies, which is left out, and can change the value by a third or more. The widths and the four-phonon share may be too high, and the conductivity too low, since the crystal has stiff bonds, with phonons up to 988 cm⁻¹, and where such bonds swing, as in a molecular ion, this method can overstate four-phonon scattering. Hydrogen's zero-point motion is large, and its effect on the force constants is left out. In our test, r²SCAN gave LiH 1.5 times its measured conductivity, and NaH 3 times a pressed pellet's.", "A separate calculation of its harmonic spectrum, by frozen waves, found no imaginary mode at its own wavevectors."]}, "run_times": {"this_property": ["Drawing of randomly displaced supercells: 2 s on 4 vCPUs (AMD EPYC).", "r²SCAN+rVV10 single point, 52 runs: from 22 s (120 atoms, 2 k-points) to 8.2 min (150 atoms, 2×2×2 k-mesh) on 16 vCPUs, summing to 70 min.", "r²SCAN DFPT permittivity and Born charges with their ground state (30 atoms, 32 k-points, further k-points of its own for the field's response): 2.9 min on 16 vCPUs (Intel Xeon).", "phono3py and FourPhonon, phonon Boltzmann transport with three-phonon scattering and randomly sampled four-phonon processes, after a fit of force constants to given forces (30 atoms, 150 three-phonon q-points): 3.2 min on 16 vCPUs (Intel Xeon).", "Together these used 20 vCPU-hours."]}}